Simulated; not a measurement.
{"material": "amorphous C₆₂Si₃₈ at 2.567 g/cm³", "family": "covalent amorphous films", "design": {"base": "C", "second": "Si", "second_percent": 38, "third": null, "third_percent": 0, "fourth": null, "fourth_percent": 0, "packing": 95}, "nominal_atomic_percent": {"C": 62.0, "Si": 38.0}, "method": "One cell of this glass, which learned potentials quenched from the melt and DFT then relaxed. One cell's values scatter about the glass's. Springs hindered gas molecules from forming while it was hot, and where there is Si they also hinder any O from bonding to C or H. The density is an input. So fast a quench leaves far more dangling bonds than a real film has, and the composition may really crystallise or unmix. VASP then calculated the cells in r²SCAN+rVV10 at one k-point, without spin. A cell counts as relaxed if no force is over 0.15 eV/Å. A learned potential proposes how the ions follow a strain or a field, and directions in which it slides are pinned. That can leave one cell's modulus a fifth too high. The moduli are Voigt's averages, an upper bound. Neighbours are counted within 0.4 Å of the sum of their covalent radii but not across four-membered rings, and their means are over the atoms other than hydrogen. The mean bond length averages each kind of bond's median, and leaves out bonds to hydrogen. The formation energy is from the elements' crystals and molecules, whose runs had their own cutoff and k-meshes, with no correction. The electrons' responses are plain r²SCAN's. The spectrum is of independent electrons on a finer mesh, with the empty bands raised by HSE06's shift. The index is at 633 nm, from ε∞ in a finite field, with that spectrum's dispersion. A defect's absorption can pull a cell's index below √ε∞.", "check_against_measurements": {"summary": "Against measurements on deposited films, at their measured densities, this method's mean error, and its root-mean-square error in a change, were: Young's modulus 15% high and 31% (9 cases, and 4 with no value); index 31% high and 76% (10 cases, and 7 with no value); dielectric constant κ 4% low and 23% (13 cases, and 1 with no value). Over amorphous materials of all sorts, they were 1% high and 2% for 50 bond lengths, and 1% high and 13% for 53 coordination numbers. The index did no better than predicting no change. No formation energy or thermal conductivity was compared.", "properties": {"Young's modulus": {"bar": "missed, with an error in a change of 31%, against a bar of 22% and 143% for predicting no change", "least_change_taken_as_resolved": "37%"}, "dielectric constant κ": {"bar": "missed, with an error in a change of 23%, against a bar of 15% and 40% for predicting no change", "least_change_taken_as_resolved": "27%"}, "mean bond length": {"bar": "missed, with an error in a change of 2.7% among films, against a bar of 2% and 22% for predicting no change", "least_change_taken_as_resolved": "4%"}, "mean coordination number": {"bar": "missed, with an error in a change of 13% (15% among films), against a bar of 10% and 69% for predicting no change", "least_change_taken_as_resolved": "17%"}}, "failed": {"refractive index": "an error in a change of 76%, against a bar of 3.5% and 18% for predicting no change"}}, "atoms_in_the_cell": {"C": 62, "Si": 38}, "density_g_per_cm3": 2.567, "youngs_modulus_gpa": 222.847, "mean_coordination": 3.58, "mean_bond_length_angstrom": 1.807, "formation_energy_ev_per_atom": 0.372, "pressure_gpa": 0.715, "bulk_modulus_gpa": 148.318, "shear_modulus_gpa": 89.169, "failures": [], "structure_from_the_learned_potential": {"cubic_cell_side_angstrom": 10.544, "positions_angstrom": {"C": [[2.845, 1.869, 7.115], [4.461, 9.497, 5.615], [2.134, 0.734, 1.427], [2.012, 10.266, 9.79], [0.445, 1.163, 4.194], [4.417, 3.355, 8.141], [7.148, 10.315, 10.49], [6.389, 2.347, 1.155], [9.101, 9.872, 2.422], [3.785, 5.881, 5.886], [6.376, 1.915, 5.368], [1.459, 0.37, 5.1], [8.73, 10.312, 5.364], [10.431, 7.702, 1.533], [5.654, 5.106, 9.281], [3.424, 1.268, 1.096], [1.394, 5.884, 8.751], [7.762, 4.572, 4.495], [3.38, 4.345, 0.905], [5.78, 9.509, 6.24], [5.81, 9.549, 7.734], [4.165, 8.489, 2.829], [7.16, 7.931, 1.872], [1.465, 10.379, 0.6], [8.287, 4.577, 1.779], [2.432, 3.267, 9.285], [8.582, 5.579, 0.837], [4.565, 4.199, 9.223], [9.309, 1.918, 0.192], [5.719, 2.975, 2.343], [9.264, 2.637, 6.346], [7.728, 7.353, 6.203], [6.615, 5.013, 8.183], [0.642, 3.076, 1.429], [9.535, 7.244, 4.173], [8.801, 10.35, 8.278], [6.299, 10.504, 3.342], [3.431, 3.984, 10.039], [5.736, 5.973, 10.389], [3.432, 10.417, 9.643], [8.02, 7.6, 9.225], [0.923, 5.435, 10.102], [0.198, 8.382, 6.689], [3.862, 1.696, 6.119], [1.88, 8.11, 4.008], [3.342, 9.296, 6.435], [5.177, 2.191, 6.21], [3.138, 2.759, 8.138], [1.344, 5.384, 2.976], [3.016, 8.213, 3.385], [9.618, 7.602, 9.213], [4.125, 0.668, 0.021], [8.351, 2.057, 3.161], [6.568, 3.942, 7.29], [2.757, 2.719, 3.516], [5.33, 5.806, 2.84], [5.419, 3.113, 7.247], [10.475, 2.666, 0.333], [4.806, 6.574, 5.991], [9.418, 5.549, 7.007], [2.668, 5.083, 5.865], [1.232, 10.199, 8.638]], "Si": [[4.697, 5.573, 1.237], [7.29, 9.784, 1.825], [4.092, 9.703, 8.07], [1.3, 0.76, 7.071], [9.413, 0.817, 6.824], [6.912, 0.041, 5.232], [5.757, 7.51, 3.088], [8.904, 7.999, 2.601], [8.913, 0.33, 10.062], [7.589, 3.297, 5.855], [10.101, 6.524, 0.159], [7.272, 6.842, 0.297], [9.193, 8.465, 5.613], [10.151, 3.886, 7.414], [7.829, 6.375, 7.795], [7.266, 9.348, 8.816], [9.103, 3.783, 3.389], [1.958, 4.288, 4.331], [6.615, 4.613, 2.942], [10.275, 9.211, 8.381], [10.334, 9.551, 1.018], [1.657, 9.066, 5.607], [4.531, 10.047, 3.741], [0.609, 3.647, 9.481], [0.07, 6.796, 7.763], [1.595, 4.704, 1.328], [6.09, 7.7, 5.491], [8.157, 2.566, 1.369], [9.311, 0.558, 3.741], [3.892, 2.839, 2.064], [1.315, 1.866, 2.678], [0.064, 2.905, 4.951], [0.628, 7.014, 3.2], [1.91, 4.682, 7.447], [3.113, 1.154, 4.546], [8.635, 6.012, 5.275], [5.906, 1.071, 0.078], [6.541, 1.79, 3.5]]}}, "structure_relaxed_by_dft": {"cubic_cell_side_angstrom": 10.544, "positions_angstrom": {"C": [[2.823, 1.896, 7.085], [4.45, 9.496, 5.622], [2.164, 0.703, 1.458], [2.01, 10.284, 9.802], [0.446, 1.172, 4.216], [4.365, 3.447, 8.087], [7.151, 10.288, 10.509], [6.391, 2.363, 1.128], [9.104, 9.867, 2.414], [3.798, 5.893, 5.855], [6.36, 1.932, 5.374], [1.469, 0.347, 5.113], [8.732, 10.321, 5.367], [10.43, 7.696, 1.521], [5.63, 5.132, 9.285], [3.428, 1.279, 1.087], [1.387, 5.777, 8.697], [7.773, 4.595, 4.481], [3.372, 4.354, 0.909], [5.782, 9.511, 6.246], [5.812, 9.534, 7.734], [4.205, 8.496, 2.797], [7.169, 7.903, 1.896], [1.475, 10.375, 0.618], [8.271, 4.584, 1.768], [2.451, 3.181, 9.34], [8.596, 5.568, 0.843], [4.545, 4.214, 9.22], [9.327, 1.871, 0.233], [5.722, 2.988, 2.333], [9.23, 2.641, 6.382], [7.743, 7.373, 6.207], [6.592, 5.052, 8.184], [0.619, 3.082, 1.493], [9.562, 7.259, 4.185], [8.796, 10.349, 8.277], [6.307, 10.497, 3.354], [3.434, 3.936, 10.059], [5.716, 5.996, 10.408], [3.432, 10.403, 9.646], [8.033, 7.595, 9.241], [0.915, 5.405, 10.039], [0.23, 8.387, 6.685], [3.83, 1.735, 6.095], [1.91, 8.118, 3.98], [3.343, 9.268, 6.454], [5.148, 2.246, 6.184], [3.082, 2.845, 8.085], [1.327, 5.397, 2.959], [3.052, 8.207, 3.359], [9.653, 7.607, 9.202], [4.127, 0.674, 0.011], [8.355, 2.055, 3.179], [6.542, 3.997, 7.272], [2.753, 2.726, 3.515], [5.285, 5.791, 2.877], [5.372, 3.199, 7.198], [10.46, 2.643, 0.4], [4.837, 6.558, 5.96], [9.391, 5.541, 7.033], [2.646, 5.136, 5.8], [1.209, 10.238, 8.649]], "Si": [[4.671, 5.59, 1.249], [7.284, 9.771, 1.84], [4.082, 9.595, 8.113], [1.296, 0.76, 7.047], [9.402, 0.823, 6.825], [6.909, 0.051, 5.235], [5.776, 7.495, 3.119], [8.911, 8.004, 2.618], [8.923, 0.271, 10.067], [7.566, 3.327, 5.858], [10.12, 6.541, 0.138], [7.262, 6.871, 0.299], [9.209, 8.479, 5.626], [10.136, 3.887, 7.419], [7.82, 6.397, 7.802], [7.268, 9.334, 8.816], [9.126, 3.759, 3.425], [1.979, 4.307, 4.291], [6.601, 4.62, 2.96], [10.277, 9.212, 8.381], [10.336, 9.55, 1.004], [1.69, 9.047, 5.594], [4.524, 10.043, 3.75], [0.645, 3.542, 9.492], [0.05, 6.8, 7.721], [1.592, 4.671, 1.341], [6.108, 7.721, 5.484], [8.156, 2.554, 1.407], [9.322, 0.543, 3.74], [3.893, 2.852, 2.07], [1.318, 1.845, 2.689], [0.052, 2.891, 4.996], [0.638, 7.047, 3.186], [1.958, 4.59, 7.352], [3.108, 1.139, 4.532], [8.643, 6.03, 5.275], [5.913, 1.069, 0.055], [6.527, 1.787, 3.496]]}}, "run_times": ["melt and quenches on learned NEPs in LAMMPS, and an anneal on PET-MAD-S 1.6, 6 runs (100 atoms): 4,078 to 6,908 s each on 4 vCPUs (AMD EPYC).", "r²SCAN+rVV10 relaxation in VASP, 6 runs (100 atoms): 266 to 499 s each on 16 vCPUs (AMD EPYC, Intel Xeon).", "r²SCAN response to a field in VASP, 3 runs (100 atoms): 971 to 2,431 s each on 16 vCPUs (AMD EPYC, Intel Xeon).", "r²SCAN+rVV10 force constants in VASP, 3 runs (100 atoms): 642 to 882 s each on 16 vCPUs (AMD EPYC).", "r²SCAN+rVV10 elastic constants in VASP, 6 runs (100 atoms): 564 to 854 s each on 16 vCPUs (AMD EPYC, Intel Xeon).", "HSE06 levels in VASP, 4 runs (100 atoms): 52 to 94 s each on 16 vCPUs (AMD EPYC, Intel Xeon).", "r²SCAN optical spectrum in VASP, 4 runs (100 atoms): 338 to 485 s each on 16 vCPUs (AMD EPYC, Intel Xeon).", "r²SCAN response to a field in VASP, with no result: 65 s on 16 vCPUs (AMD EPYC)."]}